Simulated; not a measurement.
{"formula": "TaNb5Sb2", "space_group": "P-4m2", "property": "electric field gradients and quadrupole couplings", "method": {"name": "r²SCAN", "program": "dft", "known_error": "In our tests on 74 crystals, 83 quadrupole couplings of various elements lay typically 10% from the measured ones, and within 25% four times in five, though small ones can be far off."}, "notes": ["The gradients are for atoms at rest. Vzz is the tensor's principal value of largest size. A coupling is the size of eQVzz/h, for the isotope's tabulated quadrupole moment Q (Stone, IAEA, INDC(NDS)-0833, 2021). A site's number counts its element's sites in the structure's order.", "Spin–orbit coupling is left out, which can move the gradients at and beside Ta and Sb. In our tests it moved some heavy elements' by next to nothing, and Bi's in Bi₂Se₃ by over half."], "caution": "Some of these results are doubtful; see the notes after them.", "values": {"sites": {"Ta": {"Vzz_1e21_V_per_m2": -2.92, "asymmetry": 0.0, "isotope": "181Ta", "quadrupole_coupling_size_MHz": 224, "highest_NQR_line_MHz": 48.0}, "Nb1": {"Vzz_1e21_V_per_m2": 0.1, "asymmetry": 0.0, "isotope": "93Nb", "quadrupole_coupling_size_MHz": 0.758, "highest_NQR_line_MHz": 0.126}, "Nb2": {"Vzz_1e21_V_per_m2": 1.55, "asymmetry": 0.18, "isotope": "93Nb", "quadrupole_coupling_size_MHz": 12.0, "highest_NQR_line_MHz": 2.0}, "Sb": {"Vzz_1e21_V_per_m2": -0.91, "asymmetry": 0.85, "Vzz_axis": "at right angles to c", "isotope": "121Sb", "quadrupole_coupling_size_MHz": 12.0, "highest_NQR_line_MHz": 3.24}}}, "structure": {"cell": {"a": 5.274, "c": 5.288}, "sites": [["Ta", "1a", 0, 0, 0], ["Nb", "1d", 0, 0, 0.5], ["Nb", "4k", 0.2496, 0.5, 0.2487], ["Sb", "2g", 0, 0.5, 0.7493]], "relaxed_in": "r²SCAN", "starting_structure": "a calculated one from the Open Quantum Materials Database"}, "ground_state": {"method": "r²SCAN", "program": "dft", "energy_above_hull_meV_per_atom": 1, "magnetic_order": "none"}, "notes_on_the_results": {"notes": ["By Löwdin's projections, Sb's p orbital along the axis of Vzz holds 1.16 electrons, and the two across it 1.16 each on average. These counts move charge from anions to cations, so they compare only between sites with like neighbours, and to about 0.03 electron. In our tests an imbalance of under 0.2 electron followed the gradient poorly.", "At Ta, Nb1 and Nb2, a coarser mesh of k-points may change the gradient by up to a quarter, or by 0.04 × 10²¹ V/m² where it is small.", "Where the asymmetry is near 1, Vzz's sign and axis say little."]}, "run_times": {"this_property": ["r²SCAN single point with electric field gradients (8 atoms, 2,662 k-points): 20 s on 16 vCPUs (AMD EPYC).", "r²SCAN single point with electric field gradients (8 atoms, 1,296 k-points): 39 s on 4 vCPUs (AMD EPYC).", "r²SCAN single point (8 atoms, 588 k-points): 33 s on 4 vCPUs (AMD EPYC).", "Together these used 10 vCPU-minutes."]}}